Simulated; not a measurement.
{"formula": "CsMnScS3", "space_group": "Cmcm", "property": "magnetic ground state among collinear orders", "method": {"name": "r²SCAN+rVV10", "program": "dft", "known_error": "On insulators without a U in our tests, it told rightly whether a magnet has a net moment or is an antiferromagnet in 124 of 135, missed measured ordered moments by 0.4 μB on average, and gave an order to 9 of 22 that really have none. Its competing phases and elements may have used any of our builds. Put on one zero, their energies agreed within 0.13 meV per atom in nine of ten, but about one magnetic run in fifty ended in another state."}, "notes": ["The moments are spins alone, and a site's is that within a sphere whose radius is about 0.4 of its atom's shortest bond.", "A label such as S2 counts that element's sites, in the structure's order.", "Without a U, the gap in r²SCAN+rVV10 of a compound with moments on an open d shell can be several times too narrow."], "caution": "Some of these results are doubtful; see the notes after them.", "structure": {"cell": {"a": 3.849, "b": 15.323, "c": 10.172}, "sites": [["Cs", "4c", 0, 0.2614, 0.25], ["Mn", "4c", 0, 0.5403, 0.25], ["Sc", "4a", 0, 0, 0], ["S", "4c", 0, 0.9504, 0.25], ["S", "8f", 0, 0.3885, 0.548]], "relaxed_in": "r²SCAN+rVV10", "starting_structure": "a calculated one from the Alexandria database"}, "values": {"magnetic_order": "antiferromagnetic", "kind_of_order_is_decided_in_this_method": true, "net_moment_μB_per_formula_unit": 0.0, "site_moments_μB": {"Mn": [3.9, -3.9], "S2": [0.03, -0.03]}, "list_of_orders": [{"order": "the ground state's order (spins opposed in all of the Mn–Mn pairs at 3.88 Å, none at 5.26 Å and half at 7.89 Å)", "energy_meV_per_magnetic_atom": -116}, {"order": "spins opposed in all of the Mn–Mn pairs at 3.88 Å, half at 5.26 Å and half at 7.89 Å", "energy_meV_per_magnetic_atom": -101}, {"order": "spins opposed in all of the Mn–Mn pairs at 3.88 Å, all at 5.26 Å and half at 7.89 Å", "energy_meV_per_magnetic_atom": -87}, {"order": "spins opposed in none of the Mn–Mn pairs at 3.88 Å, all at 5.26 Å and none at 7.89 Å", "energy_meV_per_magnetic_atom": -62}, {"order": "parallel spins", "energy_meV_per_magnetic_atom": 0}]}, "ground_state": {"method": "r²SCAN+rVV10", "program": "dft", "energy_above_hull_meV_per_atom": 15}, "notes_on_the_results": {"notes": ["By their coarse meshes of k-points, the list's energies can be several meV off.", "Spins are opposed in all of the Mn–Mn pairs at 3.85 Å and in none at 5.23 Å. The spins form alternating (110) layers, 3.7 Å apart.", "This is the lowest state found from nine collinear starts. The list's distances and energies, per Mn, are from rougher runs with fewer k-points, on the structure relaxed from parallel spins. With the two compared states relaxed and with the full k-points, this state lies 124 meV per Mn below parallel spins. The list leaves out further states, from −62 up."]}}